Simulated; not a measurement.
{"property": "hyperfine couplings of a paramagnetic defect, as ESR and ENDOR would see them", "host": "α-Al₂O₃", "formula": "Al2O3", "defect": "Co on a site of Al", "symbol": "Co_Al", "charge": 1, "spin_S": "1/2", "method": "Every coupling is calculated by DFT, and not measured, in the plane-wave PAW program VASP 6.6.1 (a patched build), with the tensors as in Szász, Hornos, Marsman and Gali (Phys. Rev. B 88, 075202). Each is under its method's name: the screened hybrid HSE06; DD-PBE0, an unscreened hybrid with a share of 1/ε∞ = 0.322 of exact exchange (with ε∞ from r²SCAN in our DFT code); the meta-GGA r²SCAN; or the GGA PBEsol. With less exact exchange a trapped carrier tends to spread further. The cell has 190 sites, on r²SCAN's lattice from our DFT code, with the Γ point alone, a cutoff of 400 eV and the PAW files Al_GW, Co_pv and O. The starting structure and the spin came from an earlier search over sites, shapes and spins, in r²SCAN and HSE06 in our DFT code. HSE06 relaxed it at that spin, aiming at forces under 0.05 eV/Å. Each method was then made self-consistent at that one structure and spin, from HSE06's orbitals. The contact term includes VASP's perturbative term for the core's polarisation at Co and O, which VASP finds with a GGA's potential in every method. It leaves out the frozen core's polarisation at Al. The calculation is scalar-relativistic, with no spin–orbit coupling, and so has no g shift and no orbital term. It has no vibrations either. Nuclear spins, moments and abundances are from EasySpin's table, after Stone (IAEA INDC(NDS)-0658 and 0650).", "lab_check": "For transition-metal guests' own nuclei, the method missed its check against 28 measured couplings: HSE06's median error in a coupling's size was 39%, with 8 within 30%. DD-PBE0's was 39%, r²SCAN's 51% and PBEsol's 48%. Even the 16 d³ and d⁵ ions of V to Fe, which have little orbital moment, were all too small in size in HSE06, by 30 to 57%. The 5 d⁷ and d⁸ ions of Co, Ni and Cu, whose orbital term is left out, were all too large, by 15 to 216%. For nuclei other than transition-metal guests' own, the method passed its check against 73 measured couplings of 45 centres: HSE06's median error in a coupling's size was 7%, with 65 within 30%. DD-PBE0's was 7%, r²SCAN's 10% and PBEsol's 19%. HSE06's median error in 16 measured quadrupole couplings' sizes was 8%, and 58 of 71 centres had the point group of their source's model. Signs weren't checked, and many of the measured values were read from abstracts or from others' tables. Another 8 measured centres have no finished calculation.", "known_error": "In tests in HSE06 on a few centres, the largest coupling of the atom with the most spin changed by up to 7% in a cell twice as large (5 centres, in SiC, AlN, Si₃N₄ and HfO₂), by up to 3% with a higher cutoff and finer grids (9 centres), and by under 1% when relaxed further (10). In the first two of those tests, weaker couplings changed by up to 11% and 6%. All of those were at the Γ point. For five more centres in smaller cells of InGaZnO₄, In₂O₃ and ZnO, three of them at a mean-value point, the higher cutoff and finer grids changed none by over 4%. In narrower gaps the spin reaches further, and the errors are larger: for Se⁺ in Si, in PBEsol, 512 sites on a mesh changed the nearest Si's coupling by about 20%, and a weaker one by over a factor of two. Each PAW file was tested on a few small radicals or free ions, against all-electron X2C in PySCF in the same functional, with the coupling's operator by our own code. Each isotope below has VASP's error in a for the worst test with s-like spin, and for the worst with pure p or d spin, whose a comes from polarisation alone, where there was such a test. Those errors are percentages of the all-electron HSE06 value, and a positive one lies on the side away from zero. With p or d spin, much of r²SCAN's and PBEsol's difference from HSE06 in a is this error in the core's treatment, so b and the atoms' spins compare the functionals more fairly. The field gradients weren't tested in that way. Quadrupole couplings of B, Zn, Ga, Ge and In may be somewhat off. Searching 47 defects again, with three times the random moves, found a state that was over 0.1 eV lower at 5 of their 154 stable charges (3%), all in oxides.", "definitions": "Couplings are for H = S·A·I, with the state's whole spin S, and include the sign of the isotope's magnetic moment. The isotropic part a is the contact term. The axial part b is half of the dipolar principal value of largest size, so an axial tensor has a + 2b along its axis and a − b across it. At g = 2, 28.0 MHz splits a line by 1 mT. Vzz is the electric field gradient's principal value of largest size, and η is |Vxx − Vyy|/|Vzz|. In the methods other than HSE06, b and Vzz are from the principal values whose axes lie nearest to HSE06's. An atom's spin is the net spin, in electrons, of all the space that is nearer to it than to any other atom, so a vacancy's is shared among its neighbours. The parts by angular momentum are those within its PAW sphere, which misses much of a diffuse orbital and can take in some of a neighbour's. Places are in Å from the defect's middle. They and the axes are in the Cartesian frame of the primitive cell below. A small v is a vacancy.", "notes": ["Spin lies in the d shell of Co. Except in high-spin d⁵ and octahedral d³, the missing orbital term can change its couplings by up to a factor of three, or even their sign.", "The quadrupole coupling of Al may be somewhat too small, through its PAW file."], "structure_in_HSE06": {"in_words": "One Co lies on a 6-fold site of Al, with 6 O at 1.86 to 1.90 Å.", "atoms_as_element_x_y_z_spin": ["Co 0.00 0.00 0.00 1.09", "O -0.89 -1.36 0.89 0.00", "O 1.63 -0.09 0.89 0.00", "O -0.74 1.46 0.89 0.00", "O 0.73 -1.24 -1.24 -0.03", "O 0.71 1.26 -1.24 -0.03", "O -1.44 -0.01 -1.24 -0.03"]}, "spin_on_all_atoms_by_element": {"HSE06": {"Al": 0.01, "Co": 1.08, "O": -0.09}, "DD-PBE0": {"Al": 0.01, "Co": 1.18, "O": -0.18}, "r²SCAN": {"Al": 0.01, "Co": 0.89, "O": 0.1}, "PBEsol": {"Al": 0.01, "Co": 0.75, "O": 0.23}}, "isotopes": {"⁵⁹Co": {"I": "7/2", "γ/2π_MHz/T": 10.077, "Q_barn": 0.42, "natural_abundance_percent": 100.0, "tests_on_radicals": {"with pure d spin": {"all_electron_a_in_HSE06_MHz": -307, "VASP's_error_percent": {"HSE06": 6, "r²SCAN": 34, "PBEsol": 7}}}}, "¹⁷O": {"I": "5/2", "γ/2π_MHz/T": -5.774, "Q_barn": -0.0256, "natural_abundance_percent": 0.038, "tests_on_radicals": {"with s-like spin": {"all_electron_a_in_HSE06_MHz": -275, "VASP's_error_percent": {"HSE06": 3, "r²SCAN": 15, "PBEsol": 6}}, "with pure p spin": {"all_electron_a_in_HSE06_MHz": -58.8, "VASP's_error_percent": {"HSE06": 5, "r²SCAN": 69, "PBEsol": 19}}, "VASP's_error_in_b_in_HSE06_percent": 2}}, "²⁷Al": {"I": "5/2", "γ/2π_MHz/T": 11.103, "Q_barn": 0.1466, "natural_abundance_percent": 100.0, "tests_on_radicals": {"with s-like spin": {"all_electron_a_in_HSE06_MHz": 640, "VASP's_error_percent": {"HSE06": -1, "r²SCAN": -5, "PBEsol": 0}}, "with pure p spin": {"all_electron_a_in_HSE06_MHz": -118, "VASP's_error_percent": {"HSE06": 4, "r²SCAN": 11, "PBEsol": -4}}, "VASP's_error_in_b_in_HSE06_percent": 0}}}, "about_the_shells": "No symmetry was imposed on the runs. The approximate point group has those of the crystal's operations that keep the nearby atoms within 0.07 Å (0.2 Å in a flexible network, if its bonds match), and the main spins and their couplings within 15%, in HSE06 or on a mesh if one was run. Spins and tensors are averaged over it, since the supercell and its k-point often have less symmetry than the defect. Where they split like nuclei by more than that, the group found is too low. A shell is the nuclei of one element that lie about as far from the defect's middle and whose principal values match within about 5% of the largest, by symmetry or by chance. Its values are their mean, and its place, neighbours and axis are those of one of them. Only the defect's own atoms, those with the most spin and the most strongly coupled are given, and none that lies nearly as close to the defect's image in the next cell. The values are for one frozen structure, whose spin can be gathered on fewer atoms than ESR finds. A real centre that hops or tunnels between like distortions shows their average, and one on another of the host's sites may differ.", "approximate_point_group": "C3", "shells": [{"nucleus": "⁵⁹Co", "count": 1, "role": "the defect's own and the one with the most spin in HSE06", "place_Å": "0.00 0.00 0.00", "neighbours": "6 O at 1.86 to 1.90 Å", "spin_on_each_atom": {"HSE06": 1.085, "DD-PBE0": 1.175, "r²SCAN": 0.888, "PBEsol": 0.753}, "spin_in_its_sphere_in_HSE06": {"s": 0.007, "p": 0.018, "d": 1.056}, "isotropic_a_MHz": {"HSE06": -105, "DD-PBE0": -98.3, "r²SCAN": -99.5, "PBEsol": -105}, "core's_part_of_a_in_HSE06_MHz": -283, "axial_b_MHz": {"HSE06": 144, "DD-PBE0": 142, "r²SCAN": 108, "PBEsol": 139}, "principal_values_in_HSE06_MHz": [-249, -249, 182], "axis_of_b_in_HSE06": "0.00 0.00 1.00", "quadrupole_coupling_eQVzz/h_MHz": {"HSE06": 148, "DD-PBE0": 150, "r²SCAN": 129, "PBEsol": 124}, "η_in_HSE06": 0.0}, {"nucleus": "¹⁷O", "count": 3, "place_Å": "-0.74 1.46 0.89", "from_the_nearest_atom_with_the_most_spin_Å": 1.86, "neighbours": "1 Co at 1.86 Å and 3 Al at 1.88 to 2.04 Å", "spin_on_each_atom": {"HSE06": -0.002, "DD-PBE0": -0.019, "r²SCAN": 0.033, "PBEsol": 0.054}, "spin_in_its_sphere_in_HSE06": {"p": -0.004}, "isotropic_a_MHz": {"HSE06": -3.76, "DD-PBE0": -2.87, "r²SCAN": -6.6, "PBEsol": -4.15}, "core's_part_of_a_in_HSE06_MHz": -0.42, "axial_b_MHz": {"HSE06": -9.38, "DD-PBE0": -9.24, "r²SCAN": -10.7, "PBEsol": -11.8}, "principal_values_in_HSE06_MHz": [-22.5, 14.0, -2.71], "quadrupole_coupling_eQVzz/h_MHz": {"HSE06": -6.11, "DD-PBE0": -6.26, "r²SCAN": -5.54, "PBEsol": -5.13}, "η_in_HSE06": 0.44}, {"nucleus": "¹⁷O", "count": 3, "place_Å": "-1.44 -0.01 -1.24", "from_the_nearest_atom_with_the_most_spin_Å": 1.9, "neighbours": "3 Al at 1.88 to 2.01 Å and 1 Co at 1.90 Å", "spin_on_each_atom": {"HSE06": -0.027, "DD-PBE0": -0.037, "r²SCAN": -0.009, "PBEsol": 0.0}, "spin_in_its_sphere_in_HSE06": {"p": -0.025}, "isotropic_a_MHz": {"HSE06": 0.06, "DD-PBE0": 0.94, "r²SCAN": 1.1, "PBEsol": -0.98}, "core's_part_of_a_in_HSE06_MHz": -3.98, "axial_b_MHz": {"HSE06": 6.24, "DD-PBE0": 7.74, "r²SCAN": 3.73, "PBEsol": 2.81}, "principal_values_in_HSE06_MHz": [12.5, -9.33, -3.02], "axis_of_b_in_HSE06": "0.62 0.23 0.75", "quadrupole_coupling_eQVzz/h_MHz": {"HSE06": -5.06, "DD-PBE0": -5.11, "r²SCAN": -4.78, "PBEsol": -4.67}, "η_in_HSE06": 0.64}, {"nucleus": "²⁷Al", "count": 1, "place_Å": "0.00 0.00 -2.64", "from_the_nearest_atom_with_the_most_spin_Å": 2.64, "neighbours": "6 O at 1.83 to 2.01 Å", "spin_on_each_atom": {"HSE06": 0.002, "DD-PBE0": 0.002, "r²SCAN": 0.002, "PBEsol": 0.002}, "spin_in_its_sphere_in_HSE06": {"s": 0.001, "p": 0.001}, "isotropic_a_MHz": {"HSE06": 7.5, "DD-PBE0": 7.58, "r²SCAN": 7.12, "PBEsol": 7.75}, "axial_b_MHz": {"HSE06": 1.56, "DD-PBE0": 1.58, "r²SCAN": 1.46, "PBEsol": 1.45}, "principal_values_in_HSE06_MHz": [10.6, 5.94, 5.94], "axis_of_b_in_HSE06": "0.00 0.00 1.00", "quadrupole_coupling_eQVzz/h_MHz": {"HSE06": 4.58, "DD-PBE0": 4.61, "r²SCAN": 4.39, "PBEsol": 4.44}, "η_in_HSE06": 0.0}, {"nucleus": "²⁷Al", "count": 3, "place_Å": "-0.01 2.77 -0.39", "from_the_nearest_atom_with_the_most_spin_Å": 2.8, "neighbours": "6 O at 1.84 to 1.98 Å", "spin_on_each_atom": {"HSE06": 0.001, "DD-PBE0": 0.001, "r²SCAN": 0.001, "PBEsol": 0.001}, "spin_in_its_sphere_in_HSE06": {"s": 0.001, "p": 0.001}, "isotropic_a_MHz": {"HSE06": 5.3, "DD-PBE0": 5.75, "r²SCAN": 4.1, "PBEsol": 3.83}, "axial_b_MHz": {"HSE06": 1.23, "DD-PBE0": 1.26, "r²SCAN": 1.16, "PBEsol": 1.13}, "principal_values_in_HSE06_MHz": [7.75, 4.14, 4.01], "axis_of_b_in_HSE06": "0.01 0.99 -0.17", "quadrupole_coupling_eQVzz/h_MHz": {"HSE06": -1.9, "DD-PBE0": -1.93, "r²SCAN": -1.76, "PBEsol": -1.73}, "η_in_HSE06": 1.0}, {"nucleus": "²⁷Al", "count": 3, "place_Å": "0.02 2.76 2.27", "from_the_nearest_atom_with_the_most_spin_Å": 3.57, "neighbours": "6 O at 1.84 to 2.04 Å", "spin_on_each_atom": {"HSE06": 0.001, "DD-PBE0": 0.001, "r²SCAN": 0.001, "PBEsol": 0.001}, "isotropic_a_MHz": {"HSE06": 1.63, "DD-PBE0": 1.95, "r²SCAN": 0.87, "PBEsol": 0.58}, "axial_b_MHz": {"HSE06": 0.59, "DD-PBE0": 0.56, "r²SCAN": 0.65, "PBEsol": 0.66}, "principal_values_in_HSE06_MHz": [2.81, 1.09, 0.99], "axis_of_b_in_HSE06": "0.14 0.76 0.63", "quadrupole_coupling_eQVzz/h_MHz": {"HSE06": 3.45, "DD-PBE0": 3.5, "r²SCAN": 3.25, "PBEsol": 3.21}, "η_in_HSE06": 0.23}, {"nucleus": "¹⁷O", "count": 3, "place_Å": "-0.92 1.38 -3.41", "from_the_nearest_atom_with_the_most_spin_Å": 3.79, "neighbours": "4 Al at 1.83 to 1.98 Å", "spin_on_each_atom": {"HSE06": 0.001, "DD-PBE0": 0.001, "r²SCAN": 0.002, "PBEsol": 0.002}, "spin_in_its_sphere_in_HSE06": {"p": 0.001}, "isotropic_a_MHz": {"HSE06": -0.73, "DD-PBE0": -0.78, "r²SCAN": -0.81, "PBEsol": -0.58}, "core's_part_of_a_in_HSE06_MHz": 0.13, "axial_b_MHz": {"HSE06": -0.42, "DD-PBE0": -0.41, "r²SCAN": -0.51, "PBEsol": -0.52}, "principal_values_in_HSE06_MHz": [-1.58, -0.39, -0.23], "axis_of_b_in_HSE06": "0.28 -0.37 0.89", "quadrupole_coupling_eQVzz/h_MHz": {"HSE06": 2.33, "DD-PBE0": 2.34, "r²SCAN": 2.21, "PBEsol": 2.17}, "η_in_HSE06": 0.5}, {"nucleus": "¹⁷O", "count": 3, "place_Å": "-1.65 2.86 -1.24", "from_the_nearest_atom_with_the_most_spin_Å": 3.52, "neighbours": "4 Al at 1.84 to 1.98 Å", "spin_on_each_atom": {"HSE06": 0.001, "DD-PBE0": 0.001, "r²SCAN": 0.004, "PBEsol": 0.007}, "spin_in_its_sphere_in_HSE06": {"p": 0.001}, "isotropic_a_MHz": {"HSE06": -0.59, "DD-PBE0": -0.56, "r²SCAN": -0.96, "PBEsol": -0.84}, "core's_part_of_a_in_HSE06_MHz": 0.18, "axial_b_MHz": {"HSE06": -0.45, "DD-PBE0": -0.38, "r²SCAN": -0.8, "PBEsol": -1.23}, "principal_values_in_HSE06_MHz": [-1.49, -0.18, -0.11], "axis_of_b_in_HSE06": "-0.37 0.75 -0.55", "quadrupole_coupling_eQVzz/h_MHz": {"HSE06": 2.38, "DD-PBE0": 2.38, "r²SCAN": 2.26, "PBEsol": 2.21}, "η_in_HSE06": 0.52}], "agreement_between_methods": {"about": "Each is against HSE06. The overlap is 1 − Σ|s − s′|/Σ(|s| + |s′|) over all atoms, and is 1 where their spins are the same. The counts and the mean are over the shells above that have a principal value of 5 MHz or more in HSE06, and the mean is of the changes' sizes, in the principal value whose axis lies nearest to that of HSE06's largest.", "DD-PBE0": {"overlap_of_the_atoms'_spins": 0.93, "shells_with_the_same_sign_of_a": "5 of 5", "same_strongest_shell": true, "mean_change_in_the_largest_principal_value_percent": 10}, "r²SCAN": {"overlap_of_the_atoms'_spins": 0.83, "shells_with_the_same_sign_of_a": "5 of 5", "same_strongest_shell": true, "mean_change_in_the_largest_principal_value_percent": 19}, "PBEsol": {"overlap_of_the_atoms'_spins": 0.7, "shells_with_the_same_sign_of_a": "4 of 5", "same_strongest_shell": true, "mean_change_in_the_largest_principal_value_percent": 22}}, "host_crystal": {"space_group": "R-3c", "primitive_cell_Å": ["-4.7596 0.0000 0.0000", "2.3798 -4.1219 0.0000", "-2.3798 1.3740 4.3321"], "supercell_matrix": [[-2, -3, -1], [0, 2, -1], [3, 0, -1]], "nearest_image_Å": 12.7}, "run_times": ["a rough start in PBEsol or PBEsol+U, an HSE06 relaxation, and the couplings in HSE06 and then in the three other methods, in VASP (190 atoms): 16,730 s on 16 vCPUs (Intel Xeon)."]}